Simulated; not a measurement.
{"formula": "K3Sr2TaO6", "space_group": "C2/m", "property": "electric field gradients and quadrupole couplings", "method": {"name": "r²SCAN", "program": "dft", "known_error": "In our tests on 74 crystals, 83 quadrupole couplings of various elements lay typically 10% from the measured ones, and within 25% four times in five, though small ones can be far off."}, "notes": ["The gradients are for atoms at rest. Vzz is the tensor's principal value of largest size. A coupling is the size of eQVzz/h, for the isotope's tabulated quadrupole moment Q (Stone, IAEA, INDC(NDS)-0833, 2021). A site's number counts its element's sites in the structure's order.", "Spin–orbit coupling is left out, which can move the gradients at and beside Ta. In our tests it moved some heavy elements' by next to nothing, and Bi's in Bi₂Se₃ by over half.", "The remaining notes are on the crystal's structure and ground state.", "In a wide-gap oxide of Ti, V, Nb, Ta, Mo or W, the gap in r²SCAN is typically 0 to 15% below the measured edge of absorption, by our tests."], "values": {"sites": {"K1": {"Vzz_1e21_V_per_m2": -6.16, "asymmetry": 0.35, "Vzz_axis": "at 33° to its shortest bond (to O)", "isotope": "39K", "quadrupole_coupling_size_MHz": 8.98, "highest_NQR_line_MHz": 4.58}, "K2": {"Vzz_1e21_V_per_m2": -4.47, "asymmetry": 0.17, "Vzz_axis": "along c", "isotope": "39K", "quadrupole_coupling_size_MHz": 6.52, "highest_NQR_line_MHz": 3.27}, "Sr": {"Vzz_1e21_V_per_m2": 9.68, "asymmetry": 0.05, "isotope": "87Sr", "quadrupole_coupling_size_MHz": 71.4, "highest_NQR_line_MHz": 11.9}, "Ta": {"Vzz_1e21_V_per_m2": 4.46, "asymmetry": 0.28, "isotope": "181Ta", "quadrupole_coupling_size_MHz": 342, "highest_NQR_line_MHz": 72.6}, "O1": {"Vzz_1e21_V_per_m2": 1.73, "asymmetry": 0.18, "isotope": "17O", "quadrupole_coupling_size_MHz": 1.07, "highest_NQR_line_MHz": 0.319}, "O2": {"Vzz_1e21_V_per_m2": 1.85, "asymmetry": 0.1, "isotope": "17O", "quadrupole_coupling_size_MHz": 1.14, "highest_NQR_line_MHz": 0.342}}}, "structure": {"cell": {"a": 6.094, "b": 10.555, "c": 6.437, "beta": 108.54}, "sites": [["K", "2a", 0, 0, 0], ["K", "4g", 0, 0.3364, 0], ["Sr", "4h", 0, 0.1668, 0.5], ["Ta", "2d", 0, 0.5, 0.5], ["O", "4i", 0.2868, 0, 0.6863], ["O", "8j", 0.2004, 0.3623, 0.6882]], "relaxed_in": "r²SCAN", "starting_structure": "a calculated one from the Alexandria database"}, "ground_state": {"method": "r²SCAN", "program": "dft", "energy_above_hull_meV_per_atom": 0, "magnetic_order": "none"}, "run_times": {"this_property": ["r²SCAN single point with electric field gradients (12 atoms, 192 k-points): 16 s on 4 vCPUs (Intel Xeon)."]}}